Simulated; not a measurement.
{"formula": "Ni2S", "space_group": "C2/c", "property": "Bader charges", "method": {"name": "r²SCAN, with Bader's analysis of the density", "program": "our DFT code", "known_error": "In our tests on over 100 crystals, our DFT code's and VASP's mean charges of an element differed by 0.01 e in the median, and by about 0.3 e at most, in perchlorates, where our DFT code's match a calculation with all the electrons."}, "notes": ["A Bader charge is not an oxidation state: in a salt it's usually smaller, and in an alloy it also counts how the atoms share the space.", "Our own script averages the atoms' charges, and gives any maximum of the density on a bond between two like atoms of a non-metal or metalloid to those atoms.", "Electrons between the atoms, as in an electride, count as an atom's unless the density has a maximum there."], "caution": "The crystal's structure or ground state is in some doubt; see the notes after the results.", "structure": {"cell": {"a": 6.931, "b": 4.003, "c": 5.861, "beta": 112.05}, "sites": [["Ni", "8f", 0.1949, 0.0131, 0.0998], ["S", "4e", 0, 0.7355, 0.25]], "relaxed_in": "r²SCAN", "starting_structure": "a calculated one from the Alexandria database"}, "values": {"mean_charges_e": {"Ni": 0.34, "S": -0.67}, "mean_basin_volumes_Å3": {"Ni": 11.1, "S": 15.4}}, "ground_state": {"method": "r²SCAN", "program": "our DFT code", "energy_above_hull_meV_per_atom": 79, "magnetic_order": "none"}, "notes_on_the_results": {"notes": ["The remaining notes are on the crystal's structure and ground state.", "Another structure of this formula, one from Alexandria in space group Cmc2_1, lies 8 meV per atom below the crystal."]}, "run_times": {"this_property": ["Our DFT code, r²SCAN single point with Bader charges (6 atoms, 1,152 k-points): 48 s on 4 vCPUs (Intel Xeon)."]}}